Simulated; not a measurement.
{"formula": "Ti2Zn2Al", "space_group": "Cmmm", "property": "magnetic moments under pressure", "method": {"name": "r²SCAN, from cells of slightly less and more volume with the shape and atoms relaxed, at 0 K", "program": "dft", "known_error": "In our tests of r²SCAN on three strongly magnetic metals, the net moment's fall with pressure was within 12% of the measured one in two of them, but three times too small in YFe₂, and in 29 crystals whose d ln m/d ln V was 1 or more, another meta-GGA found no magnetic order in half, and typically differed by a factor of two in the rest."}, "notes": ["The remaining notes are on the crystal's structure and ground state.", "r²SCAN can give a metal moments that are too large, or that the real one lacks, and can choose the wrong order."], "caution": "The crystal's structure or ground state is in some doubt; see the notes after the results.", "structure": {"cell": {"a": 4.186, "b": 12.892, "c": 2.859}, "sites": [["Ti", "4i", 0, 0.1058, 0], ["Zn", "4j", 0, 0.2991, 0.5], ["Al", "2c", 0.5, 0, 0.5]], "relaxed_in": "r²SCAN", "starting_structure": "a calculated one from the Alexandria database"}, "values": {"log_moment_slope_with_log_volume": 0.92, "hydrostatic_bulk_modulus_GPa": 115}, "ground_state": {"method": "r²SCAN", "program": "dft", "energy_above_hull_meV_per_atom": 21, "magnetic_order": "ferromagnetic", "kind_of_order_is_decided_in_this_method": false}, "notes_on_the_results": {"notes": ["With 2% less and more volume (steps of 0.02 in ln V), and the shape and atoms relaxed, in the same magnetic order, the pressure changes by +2.40 and −2.21 GPa, which is a bulk modulus of 115 GPa. Each 1% of volume changes a by 0.30%, b by 0.32% and c by 0.38%.", "The integral of the spin density's size, which is 0.37 μB per atom, changes by −1.84% when squeezed and by +1.85% when stretched, so d ln m/d ln V is 0.92. The net moment changes by −0.026 and +0.026 μB per formula unit.", "The remaining notes are on the crystal's structure and ground state.", "The magnetic order is undecided, since the lowest states are too close to rank with confidence."]}, "run_times": {"this_property": ["r²SCAN relaxation in a fixed cell, 8 runs (5 atoms, 1,188 k-points, spin-polarised): from 10 s to 20 s (both of those: 3 steps) on 16 vCPUs (AMD EPYC), summing to 2.1 min."]}}